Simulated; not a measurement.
{"formula": "Ti2I3Br3", "space_group": "P-62m", "property": "band gap", "method": {"name": "HSE06, without phonons or spin–orbit coupling, but for the values that name the coupling", "program": "dft", "known_error": "In our tests on 44 magnetic insulators of 3d metals, HSE06 missed the measured gap, mostly an edge of absorption, by 0.7 eV on average, and was usually too wide."}, "notes": ["Whether the gap is direct is judged in the zone of the magnetic cell, which is twice as large as the crystal's primitive cell and folds its bands.", "HSE06 can hold up moments and open a false gap in a compound that is really a metal, as many with one d electron or a mixed valence are.", "That is with the moments along c, and is only an estimate, since a magnet's band edges may be other states in the two methods.", "The remaining notes are on the crystal's structure and ground state.", "r²SCAN+U+rVV10 can choose the wrong magnetic order, or give one to a crystal that really has none.", "A U can give moments to a compound with one d electron that really has none, as it does the metal SrVO₃, and VO₂, whose ions really pair."], "structure": {"cell": {"a": 6.984, "c": 6.396}, "sites": [["Ti", "2e", 0, 0, 0.2574], ["I", "3f", 0.325, 0, 0], ["Br", "3g", 0.7016, 0, 0.5]], "relaxed_in": "r²SCAN+U+rVV10 (U = 1.4 eV on Ti)", "starting_structure": "a calculated one from the Open Quantum Materials Database"}, "values": {"band_gap_eV": 2.26, "gap_type": "direct", "least_direct_gap_eV": 2.26, "band_gap_with_spin_orbit_eV": 2.23, "sizes_of_the_largest_moments_within_atomic_spheres_μB": {"Ti": 0.8}}, "ground_state": {"method": "r²SCAN+U+rVV10", "program": "dft", "energy_above_hull_meV_per_atom": 26, "band_gap_eV": 1.46, "band_gap_with_spin_orbit_eV": 1.42, "magnetic_order": "antiferromagnetic"}, "notes_on_the_results": {"notes": ["The gap with spin–orbit coupling is HSE06's, less the 0.03 eV that the coupling takes from the gap in r²SCAN+U+rVV10 on this structure."]}, "run_times": {"this_property": ["HSE06 single point with band energies (16 atoms, 18 k-points, bands at 6 k-points, spin-polarised): 90 s on 16 vCPUs (Intel Xeon)."]}}